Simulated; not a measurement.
{"formula": "Ti6Cr7", "space_group": "R-3m", "property": "magnetic ordering temperature, exchange couplings and magnons", "method": {"name": "r²SCAN linear response, with a classical Monte Carlo", "program": "The DFT code and UppASD 6.0.2"}, "notes": ["The spins are turned slightly, with all the electrons free to relax, and the energy is mapped on E = −Σ J e·e over pairs of unit vectors, so a positive J favours parallel spins.", "The response is on a k-mesh of 500 points, with 142 empty bands and a smearing of 0.1 eV.", "The Curie–Weiss temperature is much rougher than an ordering temperature, and can have the wrong sign where couplings compete.", "A coupling's neighbours are the number of such pairs that an atom of its first site has, on average.", "An element's sites are numbered as they come in the structure.", "The remaining notes are on the crystal's structure and ground state.", "r²SCAN puts the magnetic metals Cr, Fe and Co too low in energy beside many of their compounds, so one that has been made can seem unstable, most of all where that element is among its competing phases."], "caution": "Some of these results are doubtful; see the notes after them.", "values": {"curie_temperature_K": 19, "mean_field_temperature_K": 27, "curie_weiss_temperature_K": 27, "model_keeps_the_order": true, "magnon_bandwidth_meV": 34, "mean_spins_within_spheres_μB": {"Cr1": 0.59}, "chief_couplings": [{"pair": "Cr1–Cr1", "distance_Å": 4.8, "neighbours": 6, "J_meV": 1.02}, {"pair": "Cr1–Cr1", "distance_Å": 9.42, "neighbours": 6, "J_meV": 0.21}, {"pair": "Cr1–Cr1", "distance_Å": 9.61, "neighbours": 6, "J_meV": -0.07}]}, "structure": {"cell": {"a": 4.803, "c": 27.014}, "sites": [["Ti", "6c", 0, 0, 0.1677], ["Ti", "6c", 0, 0, 0.351], ["Ti", "6c", 0, 0, 0.4558], ["Cr", "3a", 0, 0, 0], ["Cr", "18h", 0.165, 0.835, 0.7409]], "relaxed_in": "r²SCAN", "starting_structure": "a calculated one from the Open Quantum Materials Database"}, "ground_state": {"method": "r²SCAN", "program": "dft", "energy_above_hull_meV_per_atom": 137, "magnetic_order": "ferromagnetic", "kind_of_order_is_decided_in_this_method": false}, "notes_on_the_results": {"notes": ["In this calculation it is a metal.", "All of one atom's couplings add up to: Cr1 +6.95 meV. The model fades them out between 7 and 14 Å, and each sum is of the faded ones, though the chief couplings are given whole.", "In the model this order is stable against every small turn, so no spiral, canting or other order lies lower.", "Moments this small change their size as they turn, which the model leaves out, so the temperatures may be wrong by a factor of two or more.", "The magnons are from linear spin-wave theory without anisotropy, and the stiffness D of ħω = Dq² is 261 meV Å², the geometric mean of three principal values that run from 230 to 340. That is an exchange stiffness A of 0.16 pJ/m. The stiffness is for the crystal's own net moment, which is 0.49 times the sum of the model's spins. With the two so far apart, neither stiffness is given as a value. The higher magnons would be broadened by the electrons' spin flips.", "The remaining notes are on the crystal's structure and ground state.", "The magnetic order is undecided, since the lowest states are too close to rank with confidence. DFT often gives a metal weak moments that the real one lacks, so this one's may not be real."]}, "run_times": {"this_property": ["r²SCAN single point (13 atoms, 100 k-points, spin-polarised, light settings): 22 s on 4 vCPUs (AMD EPYC).", "r²SCAN single point with exchange couplings (13 atoms, 500 k-points, spin-polarised): 20 min on 16 vCPUs (Intel Xeon).", "UppASD, classical Heisenberg Monte Carlo temperature scan with the model's ground state and spin waves (1 spin and 33 couplings per cell, supercells of some thousands of spins): 24 s on 16 vCPUs (AMD EPYC).", "Together these used 5.6 vCPU-hours."]}}